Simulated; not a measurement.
{"molecule": "MgHEt", "what": "The cross section and rate for the ionisation of ethylhydridomagnesium by electrons, with its polarisability, in the gas", "formula": "C2H6Mg", "ligands": {"Et": "ethyl"}, "about": "Each species is calculated as one molecule in vacuum, in its lowest form found. Molecules are chosen to fill series, and some have never been made.", "series": ["The ions of MHEt, in the gas", "The ions of MgEtX, in the gas", "The ions of MgHX, in the gas", "The ions of MgH₂₋ₙEtₙ, in the gas"], "method": {"structure": "The lowest form found of the neutral, a singlet, from starts that the learned potential OrbMol-v2 proposed. It was relaxed in ωB97X-D3(BJ), in PySCF.", "cross_section": "The binary-encounter-Bethe (BEB) model of Kim and Rudd (Phys. Rev. A 50, 3954), a formula with no fitted constant, on the binding and kinetic energies of Hartree–Fock orbitals from PySCF 2.15.1. Those are in def2-TZVP. The level with the largest share (98%) of the orbital that ωB97X-D3(BJ)'s ion lacks is moved to ωB97M-V's vertical ionisation energy, as is any that lies above that, and the others keep Hartree–Fock's energies, which are often too deep. The rates depend strongly on those levels, so they're rougher than the peak. It's the total over all the ions that a collision gives, but leaves out excitation followed by autoionisation. Orbitals of like energies are listed together. Atoms beyond Ne have that basis uncontracted, and SBKJC core potentials, after Huo and Kim (Chem. Phys. Lett. 319, 576). Ionisation from those cores is left out.", "on_G₀W₀'s_levels": "The same sum, on ωB97X-D3(BJ)'s orbitals in that basis, with their binding energies from PySCF's G₀W₀ (density-fitted, by analytic continuation), and with no level moved. Each estimates a band of the photoelectron spectrum, without spin–orbit coupling, though beyond about 20 eV a real band often breaks up into satellites. Levels that DFT puts deeper than 40 eV only keep DFT's energies, and are marked so. A level's make-up is Löwdin's, in the free atoms' orbitals.", "dipole_and_polarisability": "ωB97M-V without its VV10 term, in PySCF, with all electrons in x2c-TZVPPall and diffuse functions. The polarisability is the electronic part alone, from the dipole in small static fields."}, "checks_against_measurements": ["On 13 measured peak cross sections of main-group molecules (etchants, CO2 and halides of Si, Ga, Ge and Sn), BEB on Hartree–Fock's levels is off by a mean of 1.54 Å² (20.6%), and it misses the limits that were set beforehand (20% in values, 50% in their differences, and 85% of those with the right sign). Its mean signed error is -9.8%, and its largest is 3.71 Å². Its differences between related molecules are 38% off, and 10 of the 11 that are clearly not zero have the right sign. On those 13, BEB on G₀W₀'s levels is off by 22.7%, and misses the limits too. On 7 more (alcohols, oxides of nitrogen and C2H2), which are too few to judge, the two are off by 12.5% and 20.6%, or 16.1% and 19.5% with a rough value for SiMe4.", "The rates, and the cross sections away from the peak, aren't checked.", "On 240 measured photoelectron bands up to 20 eV, of 50 small closed-shell molecules with no metal (matched in order), G₀W₀ is off by a mean of 0.24 eV (1.6%) and at most 1.0 eV, which passes the limit of 3% that was set beforehand. On 58 measured first bands of closed shells, many with heavy atoms, G₀W₀ is off by a mean of 0.15 eV (1.3%) and at most 0.5 eV, which passes the limit of 3% that was set beforehand. Radicals' aren't checked.", "On 16 measured polarisabilities (of hydrides, halides, three metallocenes and OsO4), ωB97M-V is off by a mean of 0.31 Å³ (3.6%), which passes the limit of 6% that was set beforehand, as do its trends. It had no case like this one, so this counts as unchecked."], "vertical_ionisation_energy_eV": {"ωB97M-V": 8.64, "PBE0-D3(BJ)": 8.39, "r²SCAN-D4": 8.24, "B2GP-PLYP-D3(BJ)": 8.56, "CCSD(T)": 8.65}, "Hartree–Fock_orbitals_[binding_eV,kinetic_eV,electrons]": [[9.1, 23.8, 2, "moved to the ionisation energy"], [11.0, 10.9, 2], [12.7, 27.2, 2], [13.2, 31.4, 2], [15.1, 24.6, 2], [15.7, 23.7, 2], [21.8, 32.7, 2], [26.8, 33.9, 2], [304.5, 436.0, 4]], "BEB_cross_section_Å²": {"10 eV": 0.309, "12 eV": 0.927, "15 eV": 2.28, "20 eV": 4.65, "30 eV": 7.52, "50 eV": 9.4, "70 eV": 9.49, "100 eV": 8.88, "200 eV": 6.67, "500 eV": 3.75, "1000 eV": 2.24}, "its_peak": {"eV": 62, "Å²": 9.55}, "BEB_rate_coefficient_for_Maxwellian_electrons_m³_per_s": {"kT = 2 eV": {"value": 4.8e-16, "with_the_methods'_highest_and_lowest_ionisation_energies": [4.7e-16, 5.8e-16]}, "kT = 3 eV": {"value": 3.2e-15, "with_the_methods'_highest_and_lowest_ionisation_energies": [3.2e-15, 3.6e-15]}, "kT = 5 eV": {"value": 1.8e-14, "with_the_methods'_highest_and_lowest_ionisation_energies": [1.8e-14, 1.9e-14]}, "kT = 10 eV": {"value": 7.9e-14, "with_the_methods'_highest_and_lowest_ionisation_energies": [7.9e-14, 8.3e-14]}}, "on_G₀W₀'s_levels": {"G₀W₀_levels_[binding_eV,kinetic_eV,electrons,make-up]": [[8.8, 24.5, 2, "64% C 2p, 28% H 1s"], [10.7, 11.1, 2, "61% H 1s, 28% Mg 3s"], [12.1, 27.8, 2, "51% C 2p, 47% H 1s"], [12.5, 31.9, 2, "77% C 2p, 20% H 1s"], [14.2, 24.9, 2, "66% C 2p, 29% H 1s"], [14.8, 24.1, 2, "64% C 2p, 32% H 1s"], [19.5, 33.6, 2, "39% C 2s, 37% H 1s"], [23.4, 34.8, 2, "61% C 2s, 31% H 1s"], [278.6, 435.5, 4, "99% C 1s", "DFT's"]], "BEB_cross_section_Å²": {"10 eV": 0.254, "12 eV": 0.92, "15 eV": 2.48, "20 eV": 5.02, "30 eV": 8.11, "50 eV": 10.0, "70 eV": 10.1, "100 eV": 9.42, "200 eV": 7.05, "500 eV": 3.95, "1000 eV": 2.35}, "its_peak": {"eV": 60, "Å²": 10.2}, "BEB_rate_coefficient_for_Maxwellian_electrons_m³_per_s": {"kT = 2 eV": 4.8e-16, "kT = 3 eV": 3.4e-15, "kT = 5 eV": 1.9e-14, "kT = 10 eV": 8.5e-14}, "agreement": "Its first level, at 8.80 eV, is 2% above ωB97M-V's vertical ionisation energy. Its peak is 7% above that on Hartree–Fock's levels, and its rate at kT = 3 eV is 5% above theirs."}, "in_ωB97M-V": {"dipole_moment_D": 0.55, "mean_polarisability_Å³": 8.62}, "atoms_in_ωB97X-D3(BJ)_Å": "Mg 0.000 0.000 0.000; H -0.783 -0.487 1.438; C 0.830 -0.408 -2.942; C 0.954 0.583 -1.770; H 1.345 -0.059 -3.846; H 1.256 -1.386 -2.695; H -0.215 -0.581 -3.222; H 0.561 1.561 -2.081; H 2.016 0.763 -1.560", "run_times": ["ωB97X-D3(BJ) relaxations of a neutral species, with its vibrations, and its single points in four functionals and with spin–orbit coupling, and its ions at that structure, its Hartree–Fock orbitals and its dipole in small fields, in PySCF (9 atoms): 181 s on 4 vCPUs (Intel Xeon).", "ωB97X-D3(BJ) single points of a neutral and its cation, with the neutral's Hartree–Fock orbitals and G0W0 levels, in PySCF (9 atoms): 20 s on 4 vCPUs (AMD EPYC)."]}